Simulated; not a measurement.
{"formula": "TaMoO4", "space_group": "Cmmm", "property": "magnetic ordering temperature, exchange couplings and magnons", "method": {"name": "r²SCAN linear response, with a classical Monte Carlo", "program": "The DFT code and UppASD 6.0.2", "known_error": "On insulators it came within a fifth of the measured ordering temperature for 10 of 16 in our first test, but within a quarter for only 3 of 11 in a second, where it gave 0.5 to 5 times the measured one."}, "notes": ["The spins are turned slightly, with all the electrons free to relax, and the energy is mapped on E = −Σ J e·e over pairs of unit vectors, so a positive J favours parallel spins.", "The magnons are from linear spin-wave theory without anisotropy.", "The response is on a k-mesh of 216 points, with 132 empty bands and a smearing of 0.05 eV.", "The response leaves out the U with which the crystal was relaxed.", "The Curie–Weiss temperature is much rougher than an ordering temperature, and can have the wrong sign where couplings compete.", "A coupling's neighbours are the number of such pairs that an atom of its first site has, on average.", "With the same couplings, quantum spins S would have mean-field and Curie–Weiss temperatures (S + 1)/S times as large as these classical ones.", "The values leave out spin–orbit coupling.", "The remaining notes are on the crystal's structure and ground state.", "The gap in r²SCAN+U may be too narrow, but a U on Mo or W can also open a gap in a crystal that is really a metal.", "r²SCAN+U can choose the wrong magnetic order, or give one to a crystal that really has none."], "caution": "Some of these results are doubtful; see the notes after them.", "values": {"neel_temperature_K": null, "mean_field_temperature_K": 501, "curie_weiss_temperature_K": -577, "model_keeps_the_order": true, "magnon_bandwidth_meV": 108, "fastest_magnon_speed_km_per_s": 51, "slowest_magnon_speed_km_per_s": 7.2, "mean_spins_with_what_they_induce_μB": {"Mo": 2.79}, "chief_couplings": [{"pair": "Mo–Mo", "distance_Å": 3.12, "neighbours": 2, "spins": "opposed", "J_meV": -58.8}, {"pair": "Mo–Mo", "distance_Å": 4.8, "neighbours": 4, "spins": "parallel", "J_meV": -0.9}, {"pair": "Mo–Mo", "distance_Å": 5.73, "neighbours": 8, "spins": "opposed", "J_meV": -1.2}, {"pair": "Mo–Mo", "distance_Å": 6.24, "neighbours": 2, "spins": "parallel", "J_meV": 3.3}, {"pair": "Mo–Mo", "distance_Å": 6.75, "neighbours": 2, "spins": "parallel", "J_meV": -4.9}, {"pair": "Mo–Mo", "distance_Å": 7.44, "neighbours": 4, "spins": "opposed", "J_meV": -2.5}]}, "structure": {"cell": {"a": 6.749, "b": 6.831, "c": 3.122}, "sites": [["Ta", "2a", 0, 0, 0], ["Mo", "2c", 0.5, 0, 0.5], ["O", "4g", 0.2895, 0, 0], ["O", "4j", 0, 0.1863, 0.5]], "relaxed_in": "r²SCAN+U (U = 2.7 eV on Mo)", "starting_structure": "a calculated one from the Alexandria database"}, "ground_state": {"method": "r²SCAN+U", "program": "dft", "energy_above_hull_meV_per_atom": 30, "magnetic_order": "antiferromagnetic"}, "notes_on_the_results": {"notes": ["In this calculation it is an insulator.", "All of one atom's couplings add up to: Mo +129 meV. In such a sum each counts as positive where it favours this order. The model fades them out between 7 and 14 Å, and each sum is of the faded ones, though the chief couplings are given whole. In the model, parallel spins lie 139 meV per spin above this order, with the structure held.", "In the model this order is stable against every small turn, so no spiral, canting or other order lies lower.", "In a classical Monte Carlo (UppASD) it orders at 131 K, against 501 K in mean field. In two directions or three the order has next to no stiffness against a slow twist, since its couplings are weak there, or cancel. The Monte Carlo's figure then rests on what little holds the order together, and on the shape of the sample that was simulated, so it isn't given as a value. Whether and where the real crystal orders would also depend on quantum fluctuations and on the anisotropy, which is left out.", "The remaining notes are on the crystal's structure and ground state.", "The crystal lies 30 meV per atom above another structure of this formula, one from our own calculations in space group P-42_1m.", "A U works against bonds between atoms of Mo or W, and favours moments in their place: in our tests with r²SCAN, it removed the pairs of MoO₂'s measured structure, and took the real La₂Mo₂O₇ from 9 to 67 meV per atom above the hull. Here such atoms have moments and lie near enough to bond, so those moments, the structure and any gap may be false, and the crystal may seem more stable than it is."]}, "run_times": {"this_property": ["r²SCAN single point (12 atoms, 96 k-points, spin-polarised, light settings): 13 s on 4 vCPUs (AMD EPYC).", "r²SCAN single point with exchange couplings (12 atoms, 216 k-points, spin-polarised): 2.8 min on 16 vCPUs (Intel Xeon).", "UppASD, classical Heisenberg Monte Carlo temperature scan with the model's ground state and spin waves (2 spins and 148 couplings per cell, supercells of some thousands of spins): 21 s on 16 vCPUs (AMD EPYC).", "Together these used 51 vCPU-minutes."]}}